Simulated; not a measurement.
{"formula": "Pd6CuZn2", "space_group": "Fmmm", "property": "optical response and colour of a metal", "method": {"name": "r²SCAN", "program": "dft", "known_error": "In our tests on 21 metals, its reflectance near 633 nm missed the measured one by 4 percentage points in the median, but by 19 to 28 in copper, TiN and AuAl₂, and in an earlier test by 38 in VN."}, "notes": ["The spectrum is that of independent particles, without local fields or spin–orbit coupling. The free electrons' damping isn't calculated, but taken as 0.1 eV. The transitions between bands are smeared by 0.1 eV, and their lifetimes, which would smooth peaks and dips, are left out.", "A reflectance is a flat surface's at normal incidence, and the colour is that of its mirror reflection in daylight. They and ε are means over polarisations. The film is free-standing and has that mean ε, and the sunlight is AM1.5G. The sphere is far smaller than the wavelength, and a value for a range is a mean over photon energy.", "The lowest plasmon is taken as the first energy at which ε₁ rises through zero with an ε₂ under 2, or under 5 if that zero is sharp."], "values": {"unscreened_plasma_energy_of_free_electrons_eV": 6.16, "least_unscreened_plasma_energy_over_polarisations_eV": 6.05, "polarisation_of_plasmon_and_onset": "none, as they are those of the mean ε", "lowest_plasmon_eV": null, "interband_onset_eV": null, "reflectance_percent": {"450 nm": 53, "550 nm": 59, "633 nm": 63, "650 nm": 64}, "permittivity_at_633_nm": {"ε1": -8.4, "ε2": 16}, "interband_ε2": {"0.5 eV": 27, "0.75 eV": 26, "1 eV": 26, "1.25 eV": 24, "1.5 eV": 22, "2 eV": 15, "3 eV": 9.5, "5 eV": 5.8}, "plasmonic_quality_−ε1/ε2_at_633_nm": 0.51, "colour_CIELAB": {"L*": 81, "a*": 1, "b*": 6, "C*": 6}, "sunlight_absorbed_by_an_opaque_piece_percent": 34, "daylight_through_a_10_nm_film_percent": 29, "width_of_hyperbolic_range_eV": 0.0, "absorption_of_a_small_sphere_in_water_um2_per_um3": {"400 to 700 nm": 21, "700 to 1350 nm": 5.1}, "mean_interband_ε2_from_800_to_2500_nm": 25}, "structure": {"cell": {"a": 4.052, "b": 10.309, "c": 12.145}, "sites": [["Pd", "8h", 0, 0.3416, 0], ["Pd", "16m", 0, 0.1555, 0.1674], ["Cu", "4a", 0, 0, 0], ["Zn", "8i", 0, 0, 0.3373]], "relaxed_in": "r²SCAN", "starting_structure": "a calculated one from the Alexandria database"}, "ground_state": {"method": "r²SCAN", "program": "dft", "energy_above_hull_meV_per_atom": 5, "magnetic_order": "none"}, "notes_on_the_results": {"notes": ["The free electrons' plasma energy is 6.16 eV (6.2 along a, 6.1 along b and 6.2 along c). The mean ε₁ first rises through zero at 6.88 eV, but with an ε₂ of 3.2 that is too damped to count as a plasmon. With such a loss a zero counts only if its width is under a fifth of its energy, and this one's width is more than that energy. The mean ε has no plasmon up to 24 eV.", "The mean ε₂ of the transitions between bands is already over 1 at 0.3 eV, the lowest energy that is looked at, so no onset is given.", "At 633 nm, depending on the polarisation, it reflects 64% along a, 61% along b and 64% along c, a contrast of 3 points.", "The absorption of a small sphere of it in water has no strong, clear peak between 0.5 and 5 eV, but rises to 77 μm² per μm³ by 5 eV. The sphere's plasmon needs ε₁ near −3.5 and a small ε₂.", "From 6.73 eV to 7.07 eV, ε₁ is negative for one polarisation and positive for another. But to count as hyperbolic it has to be larger in size than ε₂ in both, and no such range is 0.05 eV wide. Within that stretch it comes nearest at 6.83 eV, where ε is −0.08 + 3.4i along a, 0.08 + 3.0i along b and −0.05 + 3.4i along c.", "The remaining notes are on the crystal's structure and ground state.", "The crystal lies 5 meV per atom above another structure of this formula, one from OQMD in space group P4_2/mnm."]}, "run_times": {"this_property": ["r²SCAN single point with independent-particle optics (9 atoms, 648 k-points, 148 bands, k·p interpolation between the k-points): 3.7 min on 4 vCPUs (AMD EPYC)."]}}